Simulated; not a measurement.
{"formula": "Cs2TlFeF6", "space_group": "Fm-3m", "property": "relaxed structure and formation energy", "method": {"name": "r²SCAN+U (U = 2.5 eV on Fe)", "program": "our DFT code", "known_error": "On oxides and halides with a U in our tests, it missed measured formation enthalpies by 0.03 eV per atom and volumes by 1% on average. Its competing phases and elements may have used any of our builds. Put on one zero, their energies agreed within 0.13 meV per atom in nine of ten, but about one magnetic run in fifty ended in another state."}, "notes": ["A learned potential took the relaxation's first steps, and DFT finished it. No distortion of lower symmetry was looked for, except any that an order of spins or orbitals brings, so the crystal may be unstable against one.", "The values with spin–orbit coupling rest on a further run, with no atom moved and the spins started along c. All the others leave it out. In our tests on six compounds, our DFT code and VASP differed by 0.01 eV per atom on average in the coupling's effect on the formation energy.", "The hull is built from a list of measured and predicted phases of these elements, in the same method. Most of those were relaxed by a learned potential and then loosely by DFT, which in a few left the potential's cell as it was.", "The energies of the metals with a U, and of O₂, F₂ and Cl₂, each have a shift that is fitted to measured formation enthalpies.", "In our tests on fluorides of Cr and Co, the method favoured the metal's higher valence by about 0.2 eV per metal atom, which bears on the energy above the hull.", "The formation energy is relative to bcc Cs, hcp Tl, Fe's fitted energy and F₂'s fitted energy.", "Our list of phases has no other structure of this formula, so none was compared.", "Its gap is called direct or indirect in the zone of the magnetic cell, which is twice as large as the crystal's primitive cell and folds its bands.", "In our tests on five chlorides and bromides, the gap in r²SCAN with a U was up to 1.5 eV too narrow. We have tested no fluoride, whose gap may be several eV too narrow.", "r²SCAN+U can choose the wrong magnetic order, or give one to a crystal that really has none."], "values": {"formation_energy_eV_per_atom": -2.727, "energy_above_hull_meV_per_atom": 0, "band_gap_eV": 2.99, "gap_is_direct": true, "least_direct_gap_eV": 2.99, "density_g_per_cm3": 5.41, "volume_Å3_per_atom": 19.63, "magnetic_order": "antiferromagnetic", "kind_of_order_is_decided_in_this_method": true, "net_moment_μB_per_formula_unit": 0.0, "formation_energy_with_spin_orbit_eV_per_atom": -2.708, "band_gap_with_spin_orbit_eV": 2.96, "dimensions_of_bonding": 3, "is_polar": false, "nearest_neighbours_Å": {"Fe–F": 1.95, "Tl–F": 2.67, "Cs–F": 3.28}, "neighbours": {"Cs": "12 F at 3.28 Å [distorted CsF₁₂ cuboctahedron]", "Tl": "6 F at 2.67 Å [TlF₆ octahedron]", "Fe": "6 F at 1.95 Å [FeF₆ octahedron]", "F": "1 Fe at 1.95 Å, 1 Tl at 2.67 Å (Fe–F–Tl 180°) and 4 Cs at 3.28 Å"}, "shortest_distances_of_other_pairs_Å": {"Cs–Tl": 3.99, "Cs–Fe": 3.99}, "lowest_mixture_of_other_formulas": [{"formula": "Cs2FeF5", "space_group": "Pnma", "share_of_atoms": 0.8, "formation_energy_eV_per_atom": -2.917, "structure_is_from": "the Materials Project"}, {"formula": "TlF", "space_group": "Pbcm", "share_of_atoms": 0.2, "formation_energy_eV_per_atom": -1.893, "structure_is_from": "the Materials Project"}], "energy_above_that_mixture_meV_per_atom": -14}, "structure": {"cell": {"a": 9.226}, "sites": [["Cs", "8c", 0.25, 0.25, 0.25], ["Tl", "4a", 0, 0, 0], ["Fe", "4b", 0.5, 0.5, 0.5], ["F", "24e", 0.2889, 0, 0]], "relaxed_in": "r²SCAN+U (U = 2.5 eV on Fe)", "before_relaxation": {"source": "a calculated one from the Materials Project", "space_group": "Fm-3m", "cell": {"a": 9.385}, "sites": [["Cs", "8c", 0.25, 0.25, 0.25], ["Tl", "4a", 0, 0, 0], ["Fe", "4b", 0.5, 0.5, 0.5], ["F", "24e", 0.2897, 0, 0]]}}, "notes_on_the_results": {"notes": ["Through its 6 F, Tl shares corners with 6 Fe. Through its 6 F, Fe shares corners with 6 Tl. That count leaves out Cs.", "The relaxed crystal is itself among the listed phases, one from the Materials Project, and the Materials Project or the COD lists a sample in its space group.", "Occupations of the d shells' natural orbitals, out of 1 for each spin, with U = 2.5 eV on Fe: Fe, majority 0.99 × 5 and minority 0.21 × 2, 0.08 × 3."]}, "run_times": {"relaxation_and_ground_state": ["Our DFT code, r²SCAN+U single point, 6 runs (spin-polarised): from 6 s (10 atoms, 4×4×4 k-mesh) to 15 s (20 atoms, 32 k-points, light settings) on 4 vCPUs (AMD EPYC), summing to 64 s.", "Our DFT code, r²SCAN+U single point (20 atoms, 108 k-points, spin-polarised): 9 s on 16 vCPUs (AMD EPYC).", "Our DFT code, r²SCAN+U relaxation (10 atoms, 4×4×4 k-mesh, spin-polarised, 5 steps): 15 s on 4 vCPUs (AMD EPYC).", "Our DFT code, r²SCAN+U single point (10 atoms, 4×4×4 k-mesh, light settings): 5 s on 4 vCPUs (AMD EPYC).", "Our DFT code, r²SCAN+U single point with band energies, 2 runs (20 atoms, 108 k-points, spin-polarised): 13 s (bands at 21 k-points) and 19 s (bands at 40 k-points) on 16 vCPUs (AMD EPYC).", "Our DFT code, r²SCAN+U single point with band energies (20 atoms, 25 k-points, bands at 6 k-points, spin-polarised): 16 s on 4 vCPUs (AMD EPYC).", "Our DFT code, r²SCAN+U+SOC single point with band energies (20 atoms, 25 k-points, bands at 6 k-points): 81 s on 16 vCPUs (AMD EPYC).", "Together these used 39 vCPU-minutes."]}}